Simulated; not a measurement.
{"film": "amorphous ZrO₂", "gas": "H₂O", "bond": "Zr–O", "reaction": "Zr–O + H₂O → Zr–OH + H–O", "method": "Plane-wave PAW DFT in VASP 6.6.1, at Γ, in fixed periodic cells with one molecule and no spin. The learned potential PET-MAD, with D3(BJ), proposed paths from each bond's roomiest sides, chose the bonds that DFT repeats, and chose the optimiser's steps. r²SCAN+rVV10 converged every minimum and saddle on its own forces at 400 eV, and relaxed down both sides of each saddle. Vibrations, and the energies that an outcome or a doubt quotes, are also at those settings. The other energies are single points at those structures, at 600 eV and with harder PAW datasets for most non-metals, in r²SCAN+rVV10, r²SCAN, rev-vdW-DF2 and PBE0-D3(BJ), of which the last three may prefer other structures. The top and the products were also tried as a triplet and with opposed spins, in r²SCAN+rVV10.", "cells": "The film is modelled by 6 periodic cells, with no surface, which were chosen from 12 for a low energy and a wide gap. First the learned potential PET-MAD-S 1.6 quenched them from the melt at a median of about 70 K/ps, with springs to keep hot anions from pairing. r²SCAN, in an earlier build of our DFT code, then aged each by keeping whichever of over 100 local disturbances lowered it, and r²SCAN+rVV10 relaxed it to zero stress. This record uses 3 of them, with their atoms relaxed again in VASP.", "atoms_in_a_cell": {"O": 72, "Zr": 36}, "check_against_measurements": "These reactions missed our check against the literature, which is thin, and covers only H₂O and H₂ at Si–O, Ge–O, Si–Si and Si–N. With zero-point energies, r²SCAN+rVV10's lowest energies of reaction were 0.5 to 1.6 eV under four measured enthalpies, in silica, a sodium silicate and amorphous silicon, with one sign right. That mean error of 1.1 eV, or 530% of their size, misses both our first mark of 35% and the looser 0.3 eV that replaced it. Looking afterwards, we found each measured value between our lowest and typical ones, so these quickly made cells' most strained bonds are probably weaker than those that such measurements see. Only two of three measured orders were right, as H₂ came out harder to free from silicon than from its nitride. Two barriers met their mark of 25% on average, which says little: H₂'s release from silicon was 36% too high, and SiO₂'s typical barrier for H₂O matched a value that a model only extrapolates from the growth of cracks.", "known_errors": "In 14 such reactions of small molecules, all four functionals put the top too low against CCSD(T), by 0.16 to 0.23 eV on average (12 to 18%). So their agreement doesn't bound the error, and a rate may be 10³ to 10⁴ times too high at 25 °C, though tunnelling would raise the true one. Their energies of reaction were 0.03 to 0.05 eV off (4 to 8%). At 26 bonds in films, none of them a sulphide or selenide, our second DFT code agreed in r²SCAN+rVV10 to about 0.01 eV (1 to 2%). So did a 2×2×2 mesh, but for In₂O₃ and silicon's Si–Si, where it was 0.05 to 0.08 eV higher (3 to 13%). The search can miss the molecule's lowest pose near a bond, which leaves a barrier too low. The rest is by the learned potential. In a cell twice as wide, tops moved by 0.05 eV on average (3%) and products by 0.08 eV (13%), mostly down. The choice of random bonds leaves a typical value unsure by about 0.2 eV (11% of a top, and 27% of an energy of reaction), and a lowest value depends on these cells' few most strained bonds. The search is less sure in a film with a metal. In three of six such cases, twice the effort found a top or products 0.3 to 0.4 eV lower (about half the lowest values' mean size). It moved medians by up to 0.4 eV (45% of their mean size) for H₂O, and by up to 1.9 eV (160%) for HBr in Al₂O₃, so a large molecule's typical values in a dense film mean little.", "definitions": "The molecule H–Y splits across one of the film's bonds M–X, to give M–Y and X–H. Here M is Zr, X is O, and Y is the molecule's O. At a metal, Y usually ends among several cations, of which M is only one and needn't be the nearest, so a film's different bonds can give much the same products. Energies over the free gas include the strain of making room in a cell of fixed volume, which a surface would spare, and which can outweigh the bonds' own energies in a dense film or for a large molecule. The molecule reacts alone, inside the film. A second molecule, a surface, a charge or a radical can lower the barrier greatly. Other reactions, as where H goes to an atom that isn't bonded to M, weren't searched, and may be easier or end lower. These products too may lie lower once they have moved further apart. The top is the path's highest saddle, and the barrier counts from the lowest minimum found before it, which is usually the intact molecule near the bond or bound to M. Its way through the film to that minimum isn't included, and may be the slower step. The potential also proposed other forms of the molecule and of the products near the path's two ends, and the ways between those and the path weren't followed. The energy of reaction is that of the products' lowest form found. Where the film relaxed lower once the gas was taken away, energies count from that. Rates are for one bond, by harmonic transition-state theory, with no tunnelling or back reaction. Only the molecule, M, X and X's own H vibrate, none more softly than 60 cm⁻¹. A prefactor goes with the barrier as given, and so holds the zero-point term. The rate at 1 bar is the rate once there times the chance that a molecule is there, in equilibrium with an ideal gas, and free energies have each gas at 1 bar. The film needn't last at these temperatures.", "search": "The cells have 702 such bonds. The potential searched 24 at random, and 24 more whose tops or products were their cell's lowest in a quicker look at the rest. At the random ones it found a saddle at 16, products that didn't last at 5, the molecule falling apart once it was put there at 2 and other bonds reacting too or instead at 1. Those counts aren't DFT's. At each bond with a barrier the potential then tried eight more poses of the intact molecule, and any in which the film had moved far or settled was passed over. DFT relaxed the lowest if it looked likely to add at least 0.08 eV and a tenth to the barrier, beyond any lasting change of the film at the path's start. ", "summary_eV": {"the lowest top over the free gas": {"note": "Of the 6 bonds studied, the molecule falls apart with no barrier once it's put there at 1. The lowest start with no barrier lies about 0.6 eV under the free gas, in r²SCAN+rVV10."}, "the barrier at the bond with the lowest top": {"note": "Of the 6 bonds studied, the molecule falls apart with no barrier once it's put there at 1."}, "the lowest energy of reaction": {"r²SCAN+rVV10": -1.26, "r²SCAN": -0.96, "rev-vdW-DF2": -1.05, "PBE0-D3(BJ)": -1.09, "note": "M and X stay bonded."}, "a typical top over the free gas": {"r²SCAN+rVV10": 1.55, "r²SCAN": 1.84, "rev-vdW-DF2": 1.72, "PBE0-D3(BJ)": 1.59, "note": "It's over 3 bonds. M and X stay bonded at 3 of them."}, "a typical barrier": {"note": "None is given at a metal, where it would mostly measure dragging a bound molecule from another cation to a crowded bond."}, "a typical energy of reaction": {"r²SCAN+rVV10": 0.13, "r²SCAN": 0.43, "rev-vdW-DF2": 0.33, "PBE0-D3(BJ)": 0.21, "note": "It's over 3 bonds. M and X stay bonded at 3 of them."}}, "methods_agree_on": {"the sign of the lowest energy of reaction": true, "the sign of a typical energy of reaction": true, "the order of the bonds' tops": true, "the order of their energies of reaction": true}, "bonds": [{"cell": 1, "atoms_M_and_X": [73, 4], "chosen_for": "being typical", "outcome": "The path has one saddle. The products' lowest form is 1.23 eV under the path's own end. M and X stay bonded in the products.", "over_the_free_gas_and_the_bare_film_eV": {"before the top": {"r²SCAN+rVV10": 1.42, "r²SCAN": 1.72, "rev-vdW-DF2": 1.55, "PBE0-D3(BJ)": 1.51}, "top": {"r²SCAN+rVV10": 1.58, "r²SCAN": 1.87, "rev-vdW-DF2": 1.72, "PBE0-D3(BJ)": 1.66}, "products": {"r²SCAN+rVV10": 0.1, "r²SCAN": 0.4, "rev-vdW-DF2": 0.3, "PBE0-D3(BJ)": 0.17}}, "barrier_eV": {"r²SCAN+rVV10": 0.16, "r²SCAN": 0.16, "rev-vdW-DF2": 0.17, "PBE0-D3(BJ)": 0.15}, "r²SCAN+rVV10": {"zero-point_energies_to_add_eV": {"before the top": 0.14, "top": 0.05, "products": 0.15}, "top's_imaginary_wavenumber_with_the_rest_of_the_film_held_per_cm": 358, "bare_film": {"M's_neighbours_Å": "O 2.05, O 2.08, O 2.12, O 2.15, O 2.19, O 2.30, O 2.42", "X's_neighbours_Å": "Zr 2.05, Zr 2.14, Zr 2.18", "angles_at_X_from_M_degrees": [98, 140], "distances_Å": {"M–X": 2.05}, "Bader_charges": {"M": 2.67, "X": -1.34}, "gap_at_Γ_eV": {"r²SCAN+rVV10": 4.07, "PBE0-D3(BJ)": 5.95}}, "before the top": {"distances_Å": {"M–X": 2.1, "M–Y": 2.28, "Y–H": 0.99, "X–H": 2.27}, "Bader_charges": {"M": 2.66, "X": -1.32, "Y": -1.33, "H": 0.64}, "Y's_neighbours_Å": "H 0.99, H 1.05, Zr 2.19, Zr 2.28", "other_bonds_changed": {"made": {"O–Zr": 1, "Zr–O(Y)": 1}, "parted": {"O–Zr": 1}}, "gap_at_Γ_eV": {"r²SCAN+rVV10": 4.03, "PBE0-D3(BJ)": 5.91}}, "top": {"distances_Å": {"M–X": 2.16, "M–Y": 2.33, "Y–H": 1.0, "X–H": 1.57}, "Bader_charges": {"M": 2.65, "X": -1.34, "Y": -1.35, "H": 0.64}, "other_bonds_changed": {"made": {"O–Zr": 1, "Zr–O(Y)": 1}, "parted": {"O–Zr": 1}}, "gap_at_Γ_eV": {"r²SCAN+rVV10": 4.05, "PBE0-D3(BJ)": 5.93}}, "products": {"distances_Å": {"M–X": 2.19, "M–Y": 2.25, "Y–H": 3.43, "X–H": 1.02}, "Bader_charges": {"M": 2.66, "X": -1.36, "Y": -1.33, "H": 0.63}, "Y's_neighbours_Å": "H 0.98, Zr 2.25, Zr 2.25, Zr 2.45", "other_bonds_changed": {"made": {"O–Zr": 1, "Zr–O(Y)": 2}, "parted": {"O–Zr": 1}}, "gap_at_Γ_eV": {"r²SCAN+rVV10": 4.03, "PBE0-D3(BJ)": 5.9}}, "atoms_about_M_at_the_top_Å": "Zr(M) 0.00 0.00 0.00; O 1.24 0.85 -1.36; O -0.29 1.33 1.55; O 1.92 -0.44 0.81; O(X) -0.36 -1.98 -0.79; O -2.25 -0.16 0.40; O(Y) -1.28 -0.17 -1.94; H(H) -0.82 -1.06 -1.98; O -1.11 2.00 -0.82; O -0.88 -1.49 1.88; H -2.32 -0.38 -1.77; Zr -2.26 -2.32 0.30; Zr -1.06 1.59 -3.16; Zr -3.36 1.40 -0.66; O 0.47 0.26 -3.74; O 2.02 -2.37 -2.20; Zr 0.24 -3.40 -2.24; O -3.60 -0.63 -1.81; O -3.00 1.95 -2.57; O -1.03 -2.46 -3.61; O -2.73 -3.33 -1.50; O -0.43 -4.70 -0.73; O -2.00 -0.24 -4.34; Zr -3.01 -1.95 -3.33", "rates": {"25 °C": {"log10_prefactor_per_s": 14.1, "log10_rate_once_there_per_s": 11.4, "log10_rate_at_1_bar_per_s": -22.8, "its_range_over_the_methods": [-27.8, -22.8], "free_energy_of_reaction_eV": 0.72}, "400 °C": {"log10_prefactor_per_s": 13.6, "log10_rate_once_there_per_s": 12.4, "log10_rate_at_1_bar_per_s": -8.0, "its_range_over_the_methods": [-10.2, -8.0], "free_energy_of_reaction_eV": 1.41}, "900 °C": {"log10_prefactor_per_s": 13.5, "log10_rate_once_there_per_s": 12.8, "log10_rate_at_1_bar_per_s": -2.8, "its_range_over_the_methods": [-4.1, -2.8], "free_energy_of_reaction_eV": 2.3}}}}, {"cell": 1, "atoms_M_and_X": [86, 2], "chosen_for": "being typical", "outcome": "The path has one saddle. The molecule rests on another atom than M, and the barrier includes its move from there, where it may split more easily. With the rest of the film held, the reacting atoms have no unstable vibration at the top, so their softest stands in for it, and any rate is rougher. M and X stay bonded in the products.", "over_the_free_gas_and_the_bare_film_eV": {"before the top": {"r²SCAN+rVV10": 0.49, "r²SCAN": 0.78, "rev-vdW-DF2": 0.7, "PBE0-D3(BJ)": 0.48}, "top": {"r²SCAN+rVV10": 1.31, "r²SCAN": 1.59, "rev-vdW-DF2": 1.53, "PBE0-D3(BJ)": 1.27}, "products": {"r²SCAN+rVV10": 0.37, "r²SCAN": 0.65, "rev-vdW-DF2": 0.6, "PBE0-D3(BJ)": 0.3}}, "barrier_eV": {"r²SCAN+rVV10": 0.81, "r²SCAN": 0.81, "rev-vdW-DF2": 0.83, "PBE0-D3(BJ)": 0.78}, "r²SCAN+rVV10": {"zero-point_energies_to_add_eV": {"before the top": 0.07, "top": 0.1, "products": 0.13}, "bare_film": {"M's_neighbours_Å": "O 2.02, O 2.04, O 2.12, O 2.13, O 2.16, O 2.28, O 2.32", "X's_neighbours_Å": "Zr 2.02, Zr 2.09, Zr 2.12", "angles_at_X_from_M_degrees": [107, 145], "distances_Å": {"M–X": 2.02}, "Bader_charges": {"M": 2.66, "X": -1.3}, "gap_at_Γ_eV": {"r²SCAN+rVV10": 4.07, "PBE0-D3(BJ)": 5.95}}, "before the top": {"distances_Å": {"M–X": 2.09, "M–Y": 3.14, "Y–H": 1.01, "X–H": 1.52}, "Bader_charges": {"M": 2.66, "X": -1.32, "Y": -1.35, "H": 0.63}, "Y's_neighbours_Å": "H 1.01, H 1.12, Zr 2.21, Zr 2.46", "other_bonds_changed": {"made": {"Zr–O(Y)": 2}}, "gap_at_Γ_eV": {"r²SCAN+rVV10": 4.04, "PBE0-D3(BJ)": 5.91}}, "top": {"distances_Å": {"M–X": 2.09, "M–Y": 2.93, "Y–H": 2.11, "X–H": 0.98}, "Bader_charges": {"M": 2.66, "X": -1.29, "Y": -1.32, "H": 0.6}, "other_bonds_changed": {"made": {"O–Zr": 1, "Zr–O(Y)": 2}, "parted": {"O–Zr": 1}}, "gap_at_Γ_eV": {"r²SCAN+rVV10": 3.87, "PBE0-D3(BJ)": 5.75}}, "products": {"distances_Å": {"M–X": 2.03, "M–Y": 2.32, "Y–H": 3.26, "X–H": 1.0}, "Bader_charges": {"M": 2.67, "X": -1.33, "Y": -1.3, "H": 0.68}, "Y's_neighbours_Å": "H 0.97, Zr 2.21, Zr 2.32", "other_bonds_changed": {"made": {"O–Zr": 1, "Zr–O(Y)": 1}, "parted": {"O(X)–Zr": 1, "O–Zr": 1}}, "gap_at_Γ_eV": {"r²SCAN+rVV10": 3.92, "PBE0-D3(BJ)": 5.81}}, "atoms_about_M_at_the_top_Å": "Zr(M) 0.00 0.00 0.00; O 0.31 -1.50 -1.36; O(X) 1.69 0.84 -0.91; O -1.82 0.25 -1.00; O -1.40 -0.77 1.36; O 0.72 0.73 1.90; O -0.36 2.19 0.15; H(H) 1.44 0.43 -1.77; O 1.21 -1.74 0.98; O(Y) -0.27 1.36 -2.59; H 0.32 2.13 -2.61; Zr 1.61 2.97 -0.48; Zr -1.76 2.60 -1.47; O 3.68 -0.65 -0.85; O 1.52 -0.50 -3.65; O 0.32 3.85 -1.87; O 3.61 2.37 0.18; O -1.23 -0.47 -4.20; O 2.58 2.78 -2.39; O -3.06 1.72 -2.79; Zr 3.27 1.07 -3.36; Zr 0.23 0.90 -4.82; O -0.05 2.87 -4.50", "rates": {"25 °C": {"log10_prefactor_per_s": 12.4, "log10_rate_once_there_per_s": -1.4, "log10_rate_at_1_bar_per_s": -18.8, "its_range_over_the_methods": [-23.6, -18.1], "free_energy_of_reaction_eV": 0.97}, "400 °C": {"log10_prefactor_per_s": 13.1, "log10_rate_once_there_per_s": 7.0, "log10_rate_at_1_bar_per_s": -5.8, "its_range_over_the_methods": [-8.0, -5.6], "free_energy_of_reaction_eV": 1.64}, "900 °C": {"log10_prefactor_per_s": 13.5, "log10_rate_once_there_per_s": 10.0, "log10_rate_at_1_bar_per_s": -1.3, "its_range_over_the_methods": [-2.5, -1.1], "free_energy_of_reaction_eV": 2.49}}}}, {"cell": 2, "atoms_M_and_X": [85, 17], "chosen_for": "a low top", "outcome": "The intact molecule has a shallow minimum there, from which a scan found no hump of over 0.06 eV. M and X stay bonded in the products.", "over_the_free_gas_and_the_bare_film_eV": {"before the top": {"r²SCAN": -0.23, "rev-vdW-DF2": -0.36, "PBE0-D3(BJ)": -0.35}, "products": {"r²SCAN+rVV10": -0.72, "r²SCAN": -0.41, "rev-vdW-DF2": -0.51, "PBE0-D3(BJ)": -0.56}}, "r²SCAN+rVV10": {"zero-point_energies_to_add_eV": {"before the top": 0.09, "products": 0.12}, "bare_film": {"M's_neighbours_Å": "O 2.01, O 2.01, O 2.12, O 2.21, O 2.28, O 2.31, O 2.69", "X's_neighbours_Å": "Zr 1.94, Zr 2.01", "angles_at_X_from_M_degrees": [150], "distances_Å": {"M–X": 2.01}, "Bader_charges": {"M": 2.67, "X": -1.24}, "gap_at_Γ_eV": {"r²SCAN+rVV10": 4.16, "PBE0-D3(BJ)": 6.01}}, "before the top": {"distances_Å": {"M–X": 2.13, "M–Y": 2.55, "Y–H": 1.05, "X–H": 1.38}, "Bader_charges": {"M": 2.68, "X": -1.27, "Y": -1.35, "H": 0.66}, "Y's_neighbours_Å": "H 0.98, H 1.05, Zr 2.29, Zr 2.55", "other_bonds_changed": {"made": {"O–Zr": 1, "Zr–O(Y)": 1}}, "gap_at_Γ_eV": {"r²SCAN+rVV10": 3.91, "PBE0-D3(BJ)": 5.77}}, "products": {"distances_Å": {"M–X": 2.25, "M–Y": 2.2, "Y–H": 1.69, "X–H": 0.99}, "Bader_charges": {"M": 2.7, "X": -1.31, "Y": -1.32, "H": 0.65}, "Y's_neighbours_Å": "H 0.97, Zr 2.14, Zr 2.20", "other_bonds_changed": {"made": {"O–Zr": 2, "Zr–O(Y)": 1}}, "gap_at_Γ_eV": {"r²SCAN+rVV10": 3.91, "PBE0-D3(BJ)": 5.77}}, "atoms_about_M_in_the_products_Å": "Zr(M) 0.00 0.00 0.00; O -0.72 -1.42 -1.27; O -1.54 -0.32 1.33; O(Y) 1.98 0.92 0.31; O -1.63 0.95 -1.22; O(X) 1.04 0.70 -1.87; O -0.55 2.08 0.67; O 1.79 -1.54 0.49; H(H) 1.89 0.79 -1.37; O 0.70 0.22 2.61; H 2.15 1.87 0.40; Zr 2.67 -0.23 1.98; O 1.15 -1.90 -3.14; O -0.49 0.18 -4.06; O -0.18 3.07 -2.74; O 3.64 -0.73 -1.87; Zr 1.26 1.59 -3.67; O 3.41 1.65 2.19; O 3.36 1.72 -3.03", "rates": {"25 °C": {"free_energy_of_reaction_eV": -0.14}, "400 °C": {"free_energy_of_reaction_eV": 0.51}, "900 °C": {"free_energy_of_reaction_eV": 1.33}}}}, {"cell": 2, "atoms_M_and_X": [107, 39], "chosen_for": "low products", "outcome": "The path has one saddle. M and X stay bonded in the products.", "over_the_free_gas_and_the_bare_film_eV": {"before the top": {"r²SCAN+rVV10": -0.83, "rev-vdW-DF2": -0.67, "PBE0-D3(BJ)": -0.66}, "top": {"r²SCAN+rVV10": -0.28, "r²SCAN": 0.01, "rev-vdW-DF2": -0.12, "PBE0-D3(BJ)": -0.11}, "products": {"r²SCAN+rVV10": -1.26, "r²SCAN": -0.96, "rev-vdW-DF2": -1.05, "PBE0-D3(BJ)": -1.09}}, "barrier_eV": {"r²SCAN+rVV10": 0.55, "r²SCAN": 0.54, "rev-vdW-DF2": 0.55, "PBE0-D3(BJ)": 0.56}, "r²SCAN+rVV10": {"zero-point_energies_to_add_eV": {"before the top": 0.11, "top": 0.0, "products": 0.12}, "top's_imaginary_wavenumber_with_the_rest_of_the_film_held_per_cm": 787, "bare_film": {"M's_neighbours_Å": "O 1.96, O 2.04, O 2.09, O 2.11, O 2.18, O 2.30", "X's_neighbours_Å": "Zr 1.96, Zr 2.00", "angles_at_X_from_M_degrees": [146], "distances_Å": {"M–X": 1.96}, "Bader_charges": {"M": 2.64, "X": -1.28}, "gap_at_Γ_eV": {"r²SCAN+rVV10": 4.16, "PBE0-D3(BJ)": 6.01}}, "before the top": {"distances_Å": {"M–X": 2.12, "M–Y": 2.34, "Y–H": 1.0, "X–H": 2.43}, "Bader_charges": {"M": 2.65, "X": -1.32, "Y": -1.34, "H": 0.66}, "Y's_neighbours_Å": "H 1.00, H 1.03, Zr 2.34, Zr 2.73", "other_bonds_changed": {"made": {"O(X)–Zr": 1}}, "gap_at_Γ_eV": {"r²SCAN+rVV10": 4.09, "PBE0-D3(BJ)": 5.96}}, "top": {"distances_Å": {"M–X": 2.38, "M–Y": 2.22, "Y–H": 1.15, "X–H": 1.28}, "Bader_charges": {"M": 2.65, "X": -1.34, "Y": -1.36, "H": 0.62}, "other_bonds_changed": {"made": {"O(X)–Zr": 2}}, "gap_at_Γ_eV": {"r²SCAN+rVV10": 4.17, "PBE0-D3(BJ)": 6.04}}, "products": {"distances_Å": {"M–X": 2.4, "M–Y": 2.17, "Y–H": 2.65, "X–H": 0.99}, "Bader_charges": {"M": 2.66, "X": -1.37, "Y": -1.35, "H": 0.64}, "Y's_neighbours_Å": "H 0.99, Zr 2.17, Zr 2.42, Zr 2.44", "other_bonds_changed": {"made": {"O–Zr": 1, "O(X)–Zr": 1, "Zr–O(Y)": 2}, "parted": {"O–Zr": 1}}, "gap_at_Γ_eV": {"r²SCAN+rVV10": 4.07, "PBE0-D3(BJ)": 5.92}}, "atoms_about_M_at_the_top_Å": "Zr(M) 0.00 0.00 0.00; O -0.23 1.88 0.69; O 0.59 -0.53 1.92; O -1.54 0.81 -1.27; O -0.93 -1.77 -0.81; O(Y) 1.17 -0.48 -1.83; O -1.94 -0.31 1.12; H(H) 1.97 -0.06 -1.12; O(X) 2.14 0.97 -0.39; H 1.23 -1.41 -2.20; Zr 1.26 3.27 0.41; O 0.51 3.15 -1.63; O 2.91 -2.15 0.27; O 2.31 2.25 1.92; Zr 2.30 1.87 -2.43; O 0.78 -2.80 -2.93; O 0.77 1.77 -3.72; O 3.10 3.14 -0.77; Zr 4.10 1.83 0.75; O 3.62 0.54 -3.24; O 4.95 0.29 -0.60", "rates": {"25 °C": {"log10_prefactor_per_s": 14.7, "log10_rate_once_there_per_s": 5.5, "log10_rate_at_1_bar_per_s": 5.5, "its_range_over_the_methods": [4.7, 5.5], "free_energy_of_reaction_eV": -0.68}, "400 °C": {"log10_prefactor_per_s": 13.9, "log10_rate_once_there_per_s": 9.8, "log10_rate_at_1_bar_per_s": 6.7, "its_range_over_the_methods": [4.5, 6.7], "free_energy_of_reaction_eV": -0.01}, "900 °C": {"log10_prefactor_per_s": 13.7, "log10_rate_once_there_per_s": 11.3, "log10_rate_at_1_bar_per_s": 5.9, "its_range_over_the_methods": [4.6, 5.9], "free_energy_of_reaction_eV": 0.84}}}}, {"cell": 2, "atoms_M_and_X": [108, 5], "chosen_for": "a low top", "outcome": "The path has one saddle. The barrier counts from another minimum of the molecule's, which lies 0.29 eV under the path's start. The molecule rests on another atom than M, and the barrier includes its move from there, where it may split more easily. With the rest of the film held, the reacting atoms have no unstable vibration at the top, so their softest stands in for it, and any rate is rougher. M and X stay bonded in the products.", "over_the_free_gas_and_the_bare_film_eV": {"before the top": {"r²SCAN+rVV10": -0.83, "rev-vdW-DF2": -0.67, "PBE0-D3(BJ)": -0.66}, "top": {"r²SCAN+rVV10": -0.38, "r²SCAN": -0.08, "rev-vdW-DF2": -0.18, "PBE0-D3(BJ)": -0.24}, "products": {"r²SCAN+rVV10": -0.62, "r²SCAN": -0.33, "rev-vdW-DF2": -0.4, "PBE0-D3(BJ)": -0.52}}, "barrier_eV": {"r²SCAN+rVV10": 0.45, "r²SCAN": 0.45, "rev-vdW-DF2": 0.49, "PBE0-D3(BJ)": 0.42}, "r²SCAN+rVV10": {"zero-point_energies_to_add_eV": {"before the top": 0.1, "top": 0.05, "products": 0.12}, "bare_film": {"M's_neighbours_Å": "O 1.99, O 2.06, O 2.08, O 2.09, O 2.15, O 2.16", "X's_neighbours_Å": "Zr 1.97, Zr 1.99", "angles_at_X_from_M_degrees": [119], "distances_Å": {"M–X": 1.99}, "Bader_charges": {"M": 2.61, "X": -1.27}, "gap_at_Γ_eV": {"r²SCAN+rVV10": 4.16, "PBE0-D3(BJ)": 6.01}}, "before the top": {"distances_Å": {"M–X": 2.04, "M–Y": 4.05, "Y–H": 1.03, "X–H": 3.02}, "Bader_charges": {"M": 2.62, "X": -1.3, "Y": -1.34, "H": 0.65}, "Y's_neighbours_Å": "H 1.00, H 1.03, Zr 2.34, Zr 2.76", "other_bonds_changed": {"made": {"O–Zr": 1, "Zr–O(Y)": 1}}, "gap_at_Γ_eV": {"r²SCAN+rVV10": 4.09, "PBE0-D3(BJ)": 5.97}}, "top": {"distances_Å": {"M–X": 2.12, "M–Y": 2.38, "Y–H": 1.06, "X–H": 1.38}, "Bader_charges": {"M": 2.62, "X": -1.29, "Y": -1.36, "H": 0.65}, "other_bonds_changed": {"made": {"Zr–O(Y)": 1}}, "gap_at_Γ_eV": {"r²SCAN+rVV10": 4.02, "PBE0-D3(BJ)": 5.87}}, "products": {"distances_Å": {"M–X": 2.23, "M–Y": 2.17, "Y–H": 1.76, "X–H": 0.99}, "Bader_charges": {"M": 2.64, "X": -1.33, "Y": -1.32, "H": 0.64}, "Y's_neighbours_Å": "H 0.97, Zr 2.17, Zr 2.17", "other_bonds_changed": {"made": {"Zr–O(Y)": 1}}, "gap_at_Γ_eV": {"r²SCAN+rVV10": 3.99, "PBE0-D3(BJ)": 5.83}}, "atoms_about_M_at_the_top_Å": "Zr(M) 0.00 0.00 0.00; O 1.76 -0.50 -0.92; O -1.91 0.65 0.48; O(X) 0.69 2.00 0.10; O -0.88 -1.15 -1.55; O -0.05 -1.96 0.82; O 0.18 0.22 2.14; H(H) -0.06 2.07 -1.06; O(Y) -0.64 1.49 -1.74; H -0.36 1.57 -2.67; Zr -2.63 0.33 -2.09; Zr 2.57 2.27 -0.48; O 2.74 1.83 1.80; O 2.41 2.15 -2.54; O -3.23 2.40 -1.39; O -1.75 1.05 -3.80; O -0.80 4.56 -1.66; O 1.61 4.37 1.57", "rates": {"25 °C": {"log10_prefactor_per_s": 13.4, "log10_rate_once_there_per_s": 5.7, "log10_rate_at_1_bar_per_s": 5.7, "its_range_over_the_methods": [5.2, 6.3], "free_energy_of_reaction_eV": -0.05}, "400 °C": {"log10_prefactor_per_s": 13.1, "log10_rate_once_there_per_s": 9.7, "log10_rate_at_1_bar_per_s": 6.9, "its_range_over_the_methods": [4.7, 6.9], "free_energy_of_reaction_eV": 0.6}, "900 °C": {"log10_prefactor_per_s": 13.0, "log10_rate_once_there_per_s": 11.1, "log10_rate_at_1_bar_per_s": 5.9, "its_range_over_the_methods": [4.7, 5.9], "free_energy_of_reaction_eV": 1.42}}}}, {"cell": 3, "atoms_M_and_X": [79, 10], "chosen_for": "being typical", "outcome": "The path has one saddle. The molecule rests on another atom than M, and the barrier includes its move from there, where it may split more easily. The products' lowest form is 0.46 eV under the path's own end. M and X stay bonded in the products.", "over_the_free_gas_and_the_bare_film_eV": {"before the top": {"r²SCAN+rVV10": 0.89, "r²SCAN": 1.17, "rev-vdW-DF2": 1.03, "PBE0-D3(BJ)": 0.98}, "top": {"r²SCAN+rVV10": 1.78, "r²SCAN": 2.06, "rev-vdW-DF2": 1.93, "PBE0-D3(BJ)": 1.85}, "products": {"r²SCAN+rVV10": -0.08, "r²SCAN": 0.24, "rev-vdW-DF2": 0.1, "PBE0-D3(BJ)": 0.16}}, "barrier_eV": {"r²SCAN+rVV10": 0.89, "r²SCAN": 0.89, "rev-vdW-DF2": 0.89, "PBE0-D3(BJ)": 0.87}, "r²SCAN+rVV10": {"zero-point_energies_to_add_eV": {"before the top": 0.1, "top": 0.04, "products": 0.11}, "top's_imaginary_wavenumber_with_the_rest_of_the_film_held_per_cm": 340, "bare_film": {"M's_neighbours_Å": "O 2.05, O 2.06, O 2.12, O 2.13, O 2.14, O 2.14", "X's_neighbours_Å": "Zr 2.05, Zr 2.05, Zr 2.35", "angles_at_X_from_M_degrees": [99, 125], "distances_Å": {"M–X": 2.05}, "Bader_charges": {"M": 2.68, "X": -1.32}, "gap_at_Γ_eV": {"r²SCAN+rVV10": 3.95, "PBE0-D3(BJ)": 5.81}}, "before the top": {"distances_Å": {"M–X": 2.06, "M–Y": 3.24, "Y–H": 1.09, "X–H": 3.3}, "Bader_charges": {"M": 2.68, "X": -1.32, "Y": -1.32, "H": 0.63}, "Y's_neighbours_Å": "H 0.98, H 1.09, Zr 2.26, Zr 2.34", "other_bonds_changed": {"made": {"O–Zr": 1, "Zr–O(Y)": 2}, "parted": {"O–Zr": 1}}, "gap_at_Γ_eV": {"r²SCAN+rVV10": 3.95, "PBE0-D3(BJ)": 5.79}}, "top": {"distances_Å": {"M–X": 2.09, "M–Y": 2.86, "Y–H": 1.23, "X–H": 1.19}, "Bader_charges": {"M": 2.68, "X": -1.32, "Y": -1.31, "H": 0.6}, "other_bonds_changed": {"made": {"O–Zr": 1, "Zr–O(Y)": 1}, "parted": {"O(X)–Zr": 1}}, "gap_at_Γ_eV": {"r²SCAN+rVV10": 3.95, "PBE0-D3(BJ)": 5.79}}, "products": {"distances_Å": {"M–X": 2.33, "M–Y": 2.24, "Y–H": 4.35, "X–H": 0.98}, "Bader_charges": {"M": 2.67, "X": -1.34, "Y": -1.37, "H": 0.62}, "Y's_neighbours_Å": "H 1.04, Zr 2.19, Zr 2.24, Zr 2.29, Zr 2.67", "other_bonds_changed": {"made": {"O–Zr": 2, "Zr–O(Y)": 2}, "parted": {"O–Zr": 2}}, "gap_at_Γ_eV": {"r²SCAN+rVV10": 4.08, "PBE0-D3(BJ)": 5.97}}, "atoms_about_M_at_the_top_Å": "Zr(M) 0.00 0.00 0.00; O 1.08 0.71 -1.60; O(X) -1.71 -0.96 0.70; O 1.10 -1.46 1.00; O 0.25 0.90 1.88; O -0.93 1.87 -0.29; O -1.28 -0.70 -1.70; H(H) -1.20 -1.89 0.17; O(Y) -0.67 -2.72 -0.58; O 1.56 -2.12 -2.03; H -0.72 -3.49 0.02; Zr -2.54 -2.39 -1.72; O -1.80 -1.26 3.22; Zr -3.31 -1.69 1.72; O -3.05 -3.26 0.25; O -0.71 -4.21 1.65; Zr 0.38 -3.72 -2.77; O 1.12 -4.60 -1.09; O -1.72 -4.16 -2.37", "rates": {"25 °C": {"log10_prefactor_per_s": 13.8, "log10_rate_once_there_per_s": -1.2, "log10_rate_at_1_bar_per_s": -25.7, "its_range_over_the_methods": [-30.5, -25.7], "free_energy_of_reaction_eV": 0.5}, "400 °C": {"log10_prefactor_per_s": 13.5, "log10_rate_once_there_per_s": 6.8, "log10_rate_at_1_bar_per_s": -9.1, "its_range_over_the_methods": [-11.2, -9.1], "free_energy_of_reaction_eV": 1.18}, "900 °C": {"log10_prefactor_per_s": 13.4, "log10_rate_once_there_per_s": 9.6, "log10_rate_at_1_bar_per_s": -3.3, "its_range_over_the_methods": [-4.5, -3.3], "free_energy_of_reaction_eV": 2.05}}}}], "run_times": ["r²SCAN+rVV10 relaxation of the film alone, in VASP, 3 runs (108 atoms): 256 to 427 s each on 16 vCPUs (AMD EPYC, Intel Xeon).", "a search for the reaction's paths with the learned potential PET-MAD and D3(BJ), 3 runs (111 atoms): 6,823 to 10,745 s each on 8 vCPUs (AMD EPYC).", "r²SCAN+rVV10 search for the saddle and its two sides, in VASP, with the learned potential PET-MAD choosing the steps, 6 runs (111 atoms): 1,356 to 4,609 s each on 16 vCPUs (AMD EPYC).", "r²SCAN+rVV10 relaxation of the products, in VASP, with the learned potential PET-MAD choosing the steps, 6 runs (111 atoms): 269 to 379 s each on 16 vCPUs (AMD EPYC).", "single points in r²SCAN+rVV10, then rev-vdW-DF2, then r²SCAN, then PBE0-D3(BJ), in VASP, 21 runs (3 to 111 atoms): 158 to 8,502 s each on 16 vCPUs (AMD EPYC, Intel Xeon).", "r²SCAN+rVV10 vibrations of the reacting atoms, by finite differences, in VASP, 23 runs (108 to 111 atoms): 829 to 3,282 s each on 16 vCPUs (AMD EPYC, Intel Xeon).", "r²SCAN+rVV10 single points with no spin, opposed spins and as a triplet, in VASP, 11 runs (111 atoms): 666 to 1,561 s each on 16 vCPUs (AMD EPYC, Intel Xeon).", "r²SCAN+rVV10 relaxation of the film once the gas is taken out, in VASP, with the learned potential PET-MAD choosing the steps, 7 runs (108 atoms): 402 to 804 s each on 16 vCPUs (AMD EPYC).", "a search for the molecule's other poses with the learned potential PET-MAD and D3(BJ), 5 runs (111 atoms): 95 to 138 s each on 4 vCPUs (AMD EPYC).", "r²SCAN+rVV10 relaxation of the intact molecule, in VASP, with the learned potential PET-MAD choosing the steps (111 atoms): 206 s on 16 vCPUs (AMD EPYC).", "r²SCAN+rVV10 relaxation and vibrations of the free gas, in VASP (3 atoms): 507 s on 16 vCPUs (Intel Xeon)."]}